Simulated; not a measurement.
{"formula": "BiMnO3", "space_group": "Pnma", "property": "orbital make-up of the electronic states", "method": {"name": "r²SCAN+U (U = 1.7 eV on Mn), with Löwdin's projections of the states", "program": "our DFT code", "known_error": "In our tests on eleven compounds of Cr to Ni, VASP's U, which acts on other orbitals than our DFT code's, gave the d states 1 to 9 points more of the valence edge, in one made the lowest empty state another band's, and moved the d states' centre up by up to 0.4 eV and the anion's p down by up to 0.6 in the five where those were compared, while another choice of orbitals often changes a share by 10 to 60% of itself."}, "notes": ["Our DFT code projects the states on free atoms' orbitals, made orthogonal by Löwdin's method, and our own script averages over energy, so counts and shares are approximate.", "A shell's centre is the mean energy of the middle 80% of its filled states, over all its element's atoms, and its marks are the means around their 10% and 90% points. Its count includes its share of the bonds, so a formally empty shell has one too.", "What a shell has below the lowest energy that is counted, as in the 2s bands of N, O and F, is left out, so its count can be short.", "Energies are from the valence-band top, and states are counted down to −12 eV, or −17 for Bi 6s. A shell may have gaps between its marks, so its centre is a mean and needn't be a level. Weight in a distant band can pull a mark far out, and the centre too.", "The U lowers the filled states of the shell that it acts on and raises the empty ones, so these figures depend on its size.", "The shares of the highest filled and the lowest empty state are means over any states that are degenerate with them. Those within 0.3 eV can differ, since a flatter band nearby can outweigh that state.", "The rest of the states lies in shells that aren't named, such as most elements' outer s, or in no orbital, as between the atoms. Most metals' empty p shells aren't projected on, so their neighbours' counts and shares take in part of that weight.", "These states are calculated without spin–orbit coupling, which would split Bi 6p.", "The remaining notes are on the crystal's structure and ground state.", "In our tests on oxides, the gap in r²SCAN with a U missed measured ones by 0.5 eV on average, and was about as often too wide as too narrow.", "r²SCAN+U can choose the wrong magnetic order, or give one to a crystal that really has none."], "caution": "The crystal's structure or ground state is in some doubt; see the notes after the results.", "values": {"filled_shells": {"Bi 6s": {"electrons_per_atom": 1.8, "centre_eV": -9.03, "lower_mark_eV": -10.8, "upper_mark_eV": -1.3}, "Bi 6p": {"electrons_per_atom": 1.3, "centre_eV": -4.61, "lower_mark_eV": -6.3, "upper_mark_eV": -2.4}, "Mn 3d": {"electrons_per_atom": 4.9, "centre_eV": -3.99, "lower_mark_eV": -6.1, "upper_mark_eV": -1.4}, "O 2p": {"electrons_per_atom": 5.0, "centre_eV": -3.58, "lower_mark_eV": -6.1, "upper_mark_eV": -1.4}}, "shares_within_0.3_eV_of_the_valence_band_top_percent": {"O 2p": 57, "Mn 3d": 34, "Bi 6s": 3, "Bi 6p": 1, "the rest": 5}, "shares_within_0.3_eV_of_the_conduction_band_bottom_percent": {"Mn 3d": 53, "O 2p": 32, "Bi 6p": 4, "Bi 6s": 1, "the rest": 10}, "shares_of_the_highest_filled_state_percent": {"O 2p": 53, "Mn 3d": 40, "Bi 6p": 1, "the rest": 7}, "shares_of_the_lowest_empty_state_percent": {"Mn 3d": 61, "O 2p": 28, "Bi 6p": 1, "the rest": 10}, "other_spins_edge_below_the_valence_band_top_eV": 0.59, "other_spins_edge_above_the_conduction_band_bottom_eV": 1.79, "top_and_bottom_have_opposite_spins": false}, "structure": {"cell": {"a": 5.916, "b": 7.593, "c": 5.423}, "sites": [["Bi", "4c", 0.0678, 0.25, 0.4907], ["Mn", "4a", 0, 0, 0], ["O", "4c", 0.4708, 0.25, 0.597], ["O", "8d", 0.1776, 0.5435, 0.7083]], "relaxed_in": "r²SCAN+U (U = 1.7 eV on Mn)", "starting_structure": "a calculated one from the Materials Project"}, "ground_state": {"method": "r²SCAN+U", "program": "our DFT code", "energy_above_hull_meV_per_atom": 30, "magnetic_order": "ferromagnetic"}, "notes_on_the_results": {"notes": ["The remaining notes are on the crystal's structure and ground state.", "Another structure of this formula, one from the Materials Project in space group C2/c, lies 9 meV per atom below the crystal.", "The gap depends on the magnetic order: on the k-points of the final runs in r²SCAN+U, an order with opposed spins at +6.2 meV per Mn has a gap about 0.5 eV wider than the given order's.", "The electrons with a U may settle in several states, and this is the lowest that a search found in this cell.", "The search for the ground state also went on from the structure and moments of another calculation of this crystal, which had ended lower than its usual starts, and whose times aren't counted here. That calculation began from its own structure, in space group Pnma, which may have been a measured one."]}, "run_times": {"this_property": ["Our DFT code, r²SCAN+U single point with density of states (20 atoms, 120 k-points, 800-point k-mesh for the density of states, spin-polarised): 5.2 min on 16 vCPUs (Intel Xeon)."]}}